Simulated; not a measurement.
{"material": "amorphous SiO₂/largely crystalline HfO₂ with an oxide layer of 50% Be and 50% C, at 3.6×10¹⁴ cations/cm²", "family": "thinner and thicker dipole layers between amorphous silica and largely crystalline hafnia", "design": {"dopant": "Be", "codopant": "C", "share": 50, "cations": 4}, "added_cations_1e14_per_cm2": {"Be": 1.81, "C": 1.81}, "method": "Learned potentials made this structure. NEP89 quenched the two films, and PET-MAD relaxed them, and then, with every mass set to 25 u, melted the middle of the stack at 5000 K, held it at 3200 K for 4.5 ps, cooled it to 1400 K in 9 ps and then to 100 K, and relaxed it. r²SCAN at 500 eV (PAW, Γ point, dipole correction) then relaxed it for up to 12 steps, towards 0.12 eV/Å. Atoms tagged 0 stayed where the potentials put them, and those tagged 2 moved as one body. The undoped stacks' and crystalline oxides' values were calculated beforehand in the DFT code, with the same PAW files. A threshold shift is the vacuum step of a blank, which is the same stack with a layer of HfO₂, less this stack's. In trials with C alone, at eight cations a cell, no chain of bonds joined the silica to the hafnia in 12 of 16 cells. The shift of such a cell is that of two separate faces with the oxide between them, and not of a bonded gate stack. About half of the carbon was free CO₂. The blank's layer has as many cations as this one. What HSE06 adds to the blank is taken from a blank with eight. No cell was tested for whether bonds still join the silica to the hafnia.", "check_against_measurements": "At this dose the method failed its check. With La, Al and Y, mean shifts from the blank were 0.165 V off, where predicting no shift gives 0.166, though the three came out in the measured order. From the stack with no layer, which wasn't the check's zero, they were 0.05 V off. The measured values were interpolated or scaled from other doses, and the other elements and quantities are unchecked at this one. No measured shift was compared for Be. No measured shift was compared for C.", "limits": "There is no silicon channel, gate metal or fixed charge, and the layer was put at the interface by hand. The potentials have no explicit long-range electrostatics. PET-MAD's energies favour large dipoles more than r²SCAN's do, so it probably exaggerates differences between layers. The slab's free faces can set its gap. The melt's height is fixed by an assumed volume for each oxide, which the added thickness mostly repeats.", "note": "This is one small glass. Its step scatters from glass to glass by 0.6 to 1.2 V, depending on the layer, so only the mean of many is a prediction. A state's shares are as the DFT code divides it among the atoms, and another division would give other shares.", "zero_of_the_shifts": "The blank only adds HfO₂ to HfO₂, which should shift nothing, yet its vacuum step lies 0.21 ± 0.05 V from that of the stack with no layer, for an unknown cause. So the zero of these shifts is unsure by about that much, and those from the blank were mostly more negative than the measured ones. This layer's mean shift is negative from the blank and positive from the stack with no layer, so the calculation doesn't show which way it moves a threshold.", "threshold_shift_of_all_cells_V": {"mean": -0.078, "standard_error": 0.097, "cells": 120, "mean_from_the_stack_with_no_layer": 0.145}, "r2SCAN": {"vacuum_step_hafnia_less_silica_eV": -1.485, "slab_gap_eV": 4.054, "highest_filled_state_shares": {"O": 0.95, "Si": 0.0, "Hf": 0.05, "C": 0.0, "Be": 0.0}, "lowest_empty_state_shares": {"O": 0.39, "Si": 0.0, "Hf": 0.6, "C": 0.0, "Be": 0.0}, "threshold_shift_V": -0.397, "largest_force_left_eV_per_angstrom": 0.754, "dopants": {"Be": {"effective_coordination_number": 2.66, "oxygen_bond_angstrom": 1.52, "share_of_its_oxygens_on_Si": 0.33, "share_of_its_oxygens_on_Hf": 0.67}, "C": {"effective_coordination_number": 2.4, "oxygen_bond_angstrom": 1.222, "share_of_its_oxygens_on_Si": 0.0, "share_of_its_oxygens_on_Hf": 0.6}}, "Si_O_Si_bridges": 46, "oxygens_on_one_Si": 4, "O_O_bonds": 0}, "structure_from_the_learned_potentials": {"cell_angstrom": [10.5, 10.5, 28.0], "elements": "O O Si O O O O Si O O O Si O O O Si O Si Si O O O O O O O Si O Si Si O O O Si O O Si O Si O Si O O O O Si O O Si O Si O O O O Si O O Si O O Si Si O O Si Si O Si Si O O O Hf O Hf O Hf Hf Hf Hf Hf O O O O O Hf O O O O O O O Hf O Hf O Hf O Hf O O Hf O Hf O Hf O O O Hf O O O O Hf O O O O O Hf O Hf Hf O O O Hf O Hf O O O O Hf O Hf O O O O O C Be O Be O O O C O", "tags": "0111011001111001111101001101100101010000011001100000110001111011000011011112221212222212111212112221222111221211112221221212112112111111222221211111111111", "positions_angstrom": [[8.967, 6.445, 8.373], [0.605, 0.322, 10.37], [1.231, 3.325, 12.176], [4.899, 6.74, 10.0], [9.405, 0.626, 8.259], [8.558, 6.299, 12.563], [9.123, 4.851, 10.431], [9.169, 3.607, 6.504], [5.308, 5.463, 5.545], [3.132, 0.964, 14.154], [7.834, 9.036, 12.522], [7.538, 7.491, 12.027], [3.343, 7.574, 12.104], [7.286, 8.563, 8.136], [1.901, 3.538, 7.786], [1.626, 0.606, 13.651], [8.451, 0.301, 10.694], [2.02, 4.312, 9.211], [9.675, 10.41, 9.69], [2.756, 9.498, 9.878], [4.008, 9.13, 7.625], [3.608, 4.672, 9.311], [6.119, 5.39, 7.977], [0.86, 5.498, 9.046], [5.818, 10.307, 11.257], [7.21, 1.251, 12.845], [3.455, 10.267, 8.621], [7.654, 3.804, 12.351], [2.054, 10.423, 11.011], [6.698, 5.622, 6.426], [3.082, 10.198, 5.463], [0.992, 1.778, 12.687], [2.336, 0.606, 7.797], [7.351, 10.445, 11.85], [7.866, 4.524, 6.078], [1.782, 9.79, 12.538], [9.377, 0.523, 6.632], [7.292, 7.122, 6.07], [1.704, 3.716, 6.183], [3.676, 7.601, 5.33], [1.979, 0.696, 6.202], [3.279, 1.012, 11.298], [5.989, 7.24, 12.353], [3.804, 6.419, 7.51], [4.608, 0.813, 9.144], [4.06, 4.262, 13.321], [5.65, 2.386, 11.058], [8.884, 2.026, 6.179], [8.414, 7.812, 9.047], [9.402, 3.874, 8.089], [4.685, 5.792, 8.701], [0.396, 0.261, 6.054], [1.549, 3.478, 10.559], [2.546, 3.767, 12.999], [2.661, 4.949, 5.62], [9.754, 5.168, 8.994], [0.123, 4.007, 5.821], [10.369, 4.183, 12.565], [6.485, 2.675, 12.45], [4.504, 5.188, 12.094], [7.7, 7.458, 10.427], [7.172, 8.71, 6.502], [8.932, 4.786, 12.022], [5.264, 3.107, 13.475], [8.358, 9.813, 6.133], [4.127, 9.036, 6.009], [3.829, 6.07, 5.927], [2.122, 2.226, 5.626], [4.62, 6.745, 11.628], [4.838, 1.014, 10.731], [5.762, 9.239, 5.836], [9.66, 8.81, 9.377], [4.102, 9.463, 19.011], [3.883, 1.228, 15.934], [10.444, 9.579, 18.896], [3.863, 9.474, 21.136], [0.361, 5.593, 22.615], [2.11, 1.637, 22.239], [5.74, 0.348, 18.569], [7.358, 4.23, 21.146], [3.736, 4.8, 16.707], [2.111, 6.89, 22.244], [9.101, 5.64, 20.664], [7.363, 8.038, 22.67], [9.099, 0.389, 20.652], [0.361, 8.036, 22.666], [7.298, 4.448, 19.042], [0.36, 4.227, 21.141], [7.158, 1.74, 18.622], [3.819, 6.678, 18.139], [5.647, 4.967, 17.144], [5.614, 8.36, 20.855], [7.411, 3.489, 15.5], [2.11, 5.639, 20.66], [7.022, 5.665, 14.802], [8.874, 8.498, 17.97], [7.358, 2.785, 22.668], [7.36, 9.476, 21.136], [9.107, 3.114, 20.852], [5.988, 6.134, 18.619], [9.11, 8.36, 20.852], [0.359, 9.475, 21.137], [7.355, 0.343, 22.61], [7.454, 9.642, 19.023], [3.801, 8.634, 17.26], [9.112, 0.093, 17.04], [9.106, 1.639, 22.238], [5.609, 3.113, 20.854], [0.671, 10.067, 16.81], [5.612, 5.642, 20.662], [0.781, 1.421, 18.059], [4.108, 1.593, 18.544], [0.593, 6.849, 15.796], [5.361, 0.114, 16.615], [3.862, 0.34, 22.609], [2.112, 3.11, 20.849], [0.361, 2.783, 22.661], [9.294, 5.166, 18.208], [5.608, 0.39, 20.65], [3.861, 8.034, 22.666], [3.993, 4.935, 14.779], [2.111, 8.36, 20.852], [2.732, 10.384, 16.69], [5.612, 6.889, 22.248], [5.843, 8.034, 17.66], [2.408, 2.481, 18.655], [5.608, 1.636, 22.239], [1.842, 5.507, 16.773], [3.373, 4.293, 18.904], [0.352, 0.342, 22.608], [9.259, 1.165, 18.611], [5.16, 8.136, 15.604], [1.807, 6.199, 18.676], [7.39, 8.358, 16.107], [9.614, 5.569, 16.309], [10.456, 6.912, 18.508], [7.357, 5.593, 22.626], [9.109, 6.89, 22.248], [3.857, 2.782, 22.668], [3.861, 4.226, 21.143], [2.108, 0.387, 20.656], [9.052, 3.103, 17.911], [3.86, 5.592, 22.618], [1.858, 8.077, 17.125], [2.991, 2.906, 16.634], [6.202, 8.167, 16.354], [7.554, 3.14, 18.267], [7.881, 6.763, 18.387], [2.215, 7.975, 13.002], [0.612, 4.422, 19.03], [0.719, 0.2, 14.893], [10.012, 8.446, 16.268], [7.222, 4.588, 15.163], [1.396, 7.355, 14.1]]}, "structure_after_r2SCAN": {"cell_angstrom": [10.5, 10.5, 28.0], "elements": "O O Si O O O O Si O O O Si O O O Si O Si Si O O O O O O O Si O Si Si O O O Si O O Si O Si O Si O O O O Si O O Si O Si O O O O Si O O Si O O Si Si O O Si Si O Si Si O O O Hf O Hf O Hf Hf Hf Hf Hf O O O O O Hf O O O O O O O Hf O Hf O Hf O Hf O O Hf O Hf O Hf O O O Hf O O O O Hf O O O O O Hf O Hf Hf O O O Hf O Hf O O O O Hf O Hf O O O O O C Be O Be O O O C O", "tags": "0111011001111001111101001101100101010000011001100000110001111011000011011112221212222212111212112221222111221211112221221212112112111111222221211111111111", "positions_angstrom": [[8.967, 6.445, 8.373], [0.584, 0.348, 10.372], [1.288, 3.418, 12.178], [4.92, 6.776, 9.964], [9.405, 0.626, 8.259], [8.604, 6.333, 12.53], [9.126, 4.837, 10.429], [9.169, 3.607, 6.504], [5.308, 5.463, 5.545], [3.331, 1.075, 13.989], [7.841, 9.056, 12.512], [7.565, 7.51, 12.019], [3.409, 7.621, 12.065], [7.286, 8.563, 8.136], [1.901, 3.538, 7.786], [1.803, 0.736, 13.59], [8.437, 0.324, 10.689], [2.031, 4.33, 9.2], [9.66, 10.418, 9.691], [2.744, 9.526, 9.882], [4.008, 9.13, 7.625], [3.618, 4.68, 9.303], [6.119, 5.39, 7.977], [0.86, 5.498, 9.046], [5.812, 10.344, 11.273], [7.219, 1.278, 12.851], [3.455, 10.267, 8.621], [7.673, 3.832, 12.371], [2.056, 10.504, 10.973], [6.698, 5.622, 6.426], [3.082, 10.198, 5.463], [1.098, 1.861, 12.631], [2.336, 0.606, 7.797], [7.35, 10.465, 11.856], [7.866, 4.524, 6.078], [1.87, 9.882, 12.514], [9.377, 0.523, 6.632], [7.292, 7.122, 6.07], [1.704, 3.716, 6.183], [3.676, 7.601, 5.33], [1.979, 0.696, 6.202], [3.276, 1.096, 11.234], [6.026, 7.227, 12.36], [3.804, 6.419, 7.51], [4.608, 0.813, 9.144], [4.121, 4.367, 13.283], [5.659, 2.422, 11.072], [8.884, 2.026, 6.179], [8.414, 7.812, 9.047], [9.402, 3.874, 8.089], [4.685, 5.792, 8.701], [0.396, 0.261, 6.054], [1.603, 3.536, 10.574], [2.58, 3.896, 13.05], [2.661, 4.949, 5.62], [9.754, 5.168, 8.994], [0.123, 4.007, 5.821], [10.402, 4.23, 12.566], [6.509, 2.701, 12.451], [4.562, 5.19, 11.994], [7.688, 7.467, 10.419], [7.172, 8.71, 6.502], [8.959, 4.811, 12.022], [5.28, 3.13, 13.516], [8.358, 9.813, 6.133], [4.127, 9.036, 6.009], [3.829, 6.07, 5.927], [2.122, 2.226, 5.626], [4.667, 6.776, 11.589], [4.846, 1.051, 10.72], [5.762, 9.239, 5.836], [9.653, 8.815, 9.393], [4.431, 10.089, 18.989], [4.207, 1.702, 15.628], [10.765, 10.121, 18.897], [4.198, 10.061, 21.112], [0.696, 6.18, 22.592], [2.445, 2.224, 22.215], [6.038, 0.983, 18.549], [7.694, 4.817, 21.122], [4.026, 5.21, 16.634], [2.446, 7.476, 22.22], [9.436, 6.227, 20.64], [7.698, 8.624, 22.647], [9.434, 0.976, 20.629], [0.696, 8.622, 22.643], [7.571, 5.031, 18.985], [0.696, 4.814, 21.117], [7.492, 2.331, 18.671], [4.136, 7.358, 18.31], [5.886, 5.691, 17.043], [5.949, 8.946, 20.831], [7.248, 3.545, 15.86], [2.445, 6.226, 20.637], [7.364, 5.597, 14.753], [9.177, 9.08, 17.975], [7.693, 3.372, 22.644], [7.695, 10.063, 21.112], [9.442, 3.7, 20.828], [6.27, 6.762, 18.582], [9.445, 8.946, 20.828], [0.695, 10.062, 21.114], [7.69, 0.93, 22.586], [7.76, 10.24, 19.007], [4.093, 9.214, 17.277], [9.436, 0.649, 17.038], [9.442, 2.226, 22.214], [5.944, 3.7, 20.831], [1.024, 10.582, 16.852], [5.947, 6.228, 20.638], [1.107, 1.948, 18.049], [4.467, 2.233, 18.85], [0.842, 7.351, 15.849], [5.657, 0.834, 16.579], [4.197, 0.927, 22.585], [2.447, 3.697, 20.825], [0.696, 3.37, 22.638], [9.595, 5.729, 18.235], [5.943, 0.977, 20.627], [4.196, 8.621, 22.642], [4.204, 5.145, 14.68], [2.446, 8.947, 20.828], [3.071, 10.99, 16.654], [5.947, 7.476, 22.225], [6.152, 8.656, 17.604], [2.753, 2.977, 18.664], [5.944, 2.222, 22.215], [2.236, 6.064, 16.72], [3.634, 4.861, 18.783], [0.688, 0.929, 22.585], [9.567, 1.738, 18.586], [5.415, 8.806, 15.567], [2.169, 6.727, 18.651], [7.669, 8.942, 16.012], [9.897, 6.062, 16.333], [10.811, 7.44, 18.455], [7.693, 6.18, 22.602], [9.445, 7.477, 22.224], [4.193, 3.369, 22.644], [4.196, 4.813, 21.119], [2.443, 0.974, 20.632], [9.369, 3.678, 17.888], [4.196, 6.179, 22.594], [2.175, 8.651, 17.079], [3.432, 3.274, 16.618], [6.485, 8.793, 16.291], [7.875, 3.71, 18.246], [8.185, 7.354, 18.384], [2.329, 8.193, 12.936], [0.927, 4.975, 19.025], [0.951, 0.473, 14.89], [10.298, 8.974, 16.31], [7.307, 4.589, 15.318], [1.548, 7.672, 14.093]]}, "run_times": ["melt and quench of 2 cells with the learned potential PET-MAD, 64 runs (154 atoms): 2,190 to 4,213 s each on 4 vCPUs (AMD EPYC, Intel Xeon).", "r²SCAN relaxation, 121 runs (154 atoms): 111 to 4,008 s each on 16 vCPUs (AMD EPYC, Intel Xeon).", "HSE06 single point, 4 runs (154 atoms): 328 to 388 s each on 16 vCPUs (AMD EPYC)."]}